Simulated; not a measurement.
{"formula": "MgMn6SiO12", "space_group": "I4_1/acd", "property": "relaxed structure and formation energy", "method": {"name": "r²SCAN+U (U = 1.7 eV on Mn)", "program": "dft", "known_error": "On oxides and halides with a U in our tests, it missed measured formation enthalpies by 0.03 eV per atom and volumes by 1% on average. Its competing phases and elements may have used any of our builds. Put on one zero, their energies agreed within 0.13 meV per atom in nine of ten, but about one magnetic run in fifty ended in another state."}, "notes": ["A learned potential took the relaxation's first steps, and DFT finished it. No distortion of lower symmetry was looked for, except any that an order of spins or orbitals brings, so the crystal may be unstable against one.", "The hull is built from a list of measured and predicted phases of these elements, in the same method. Most of those were relaxed by a learned potential and then loosely by DFT, which in a few left the potential's cell as it was.", "The energies of the metals with a U, and of O₂, F₂ and Cl₂, each have a shift that is fitted to measured formation enthalpies.", "A label such as Mn1 counts that element's sites, in the structure's order.", "The formation energy is relative to hcp Mg, Mn's fitted energy, diamond Si and O₂'s fitted energy.", "Our list of phases has no other structure of this formula, so none was compared.", "In our tests on oxides, the gap in r²SCAN with a U missed measured ones by 0.5 eV on average, and was about as often too wide as too narrow.", "r²SCAN+U can choose the wrong magnetic order, or give one to a crystal that really has none."], "caution": "Some of these results are doubtful; see the notes after them.", "values": {"formation_energy_eV_per_atom": -2.318, "energy_above_hull_meV_per_atom": 0, "band_gap_eV": 0.87, "gap_is_direct": false, "least_direct_gap_eV": 0.97, "density_g_per_cm3": 4.6, "volume_Å3_per_atom": 10.36, "magnetic_order": "ferromagnetic", "kind_of_order_is_decided_in_this_method": true, "net_moment_μB_per_formula_unit": 24.0, "dimensions_of_bonding": 3, "is_polar": false, "nearest_neighbours_Å": {"Si–O": 1.62, "Mn–O": 1.86, "Mg–O": 2.13}, "neighbours": {"Mg": "8 O (4 at 2.13 and 4 at 2.50 Å)", "Mn1": "6 O (2 at 1.86, 2 at 2.04 and 2 at 2.19 Å) [MnO₆ octahedron, uneven bonds, angles 81 to 99°]", "Mn2 and Mn3": "6 O (4 at 1.93 to 1.98 and 2 at 2.24 to 2.25 Å)", "Si": "4 O at 1.62 Å [SiO₄ tetrahedron]", "O1": "1 Si at 1.62 Å and 3 Mn (1 at 2.04, 1 at 2.24 and 1 at 2.25 Å)", "O2": "3 Mn (1 at 1.93, 1 at 1.95 and 1 at 2.19 Å) and 1 Mg at 2.13 Å", "O3": "3 Mn (1 at 1.86, 1 at 1.94 and 1 at 1.98 Å) and 1 Mg at 2.50 Å"}, "shortest_distances_of_other_pairs_Å": {"Mg–Mn": 3.07, "Mn–Mn": 3.1, "Mn–Si": 3.32}, "lowest_mixture_of_other_formulas": [{"formula": "Mn7SiO12", "space_group": "I4_1/acd", "share_of_atoms": 0.75, "formation_energy_eV_per_atom": -2.225}, {"formula": "Mg2Mn3O8", "space_group": "R-3m", "share_of_atoms": 0.163, "formation_energy_eV_per_atom": -2.27, "structure_is_by_analogy": true}, {"formula": "Mg2SiO4", "space_group": "Pnma", "share_of_atoms": 0.087, "formation_energy_eV_per_atom": -3.164, "structure_is_from": "the Materials Project"}], "energy_above_that_mixture_meV_per_atom": -4}, "structure": {"origin_choice": 2, "cell": {"a": 9.42, "c": 18.68}, "sites": [["Mg", "8b", 0, 0.25, 0.125], ["Mn", "16c", 0, 0, 0], ["Mn", "16e", 0.0353, 0, 0.25], ["Mn", "16f", 0.2301, 0.4801, 0.125], ["Si", "8a", 0, 0.25, 0.375], ["O", "32g", 0.0803, 0.1352, 0.9249], ["O", "32g", 0.1031, 0.1058, 0.6954], ["O", "32g", 0.1447, 0.0726, 0.0574]], "relaxed_in": "r²SCAN+U (U = 1.7 eV on Mn)", "before_relaxation": {"source": "a guess, made by putting other elements into another crystal's structure, and relaxing or resizing it with learned potentials", "space_group": "I4_1/acd", "origin_choice": 2, "cell": {"a": 9.442, "c": 18.787}, "sites": [["Mg", "8b", 0, 0.25, 0.125], ["Mn", "16c", 0, 0, 0], ["Mn", "16e", 0.0361, 0, 0.25], ["Mn", "16f", 0.2305, 0.4805, 0.125], ["Si", "8a", 0, 0.25, 0.375], ["O", "32g", 0.0723, 0.1309, 0.9255], ["O", "32g", 0.1007, 0.1004, 0.6936], ["O", "32g", 0.1476, 0.0716, 0.0563]]}}, "notes_on_the_results": {"notes": ["Through its 8 O, Mg shares edges with 12 Mn. Through its 6 O, each Mn shares edges with 2 Mg and 4 Mn, and corners with 4 Mn (Mn–O–Mn 120 to 131°) and 2 Si. Through its 4 O, Si shares corners with 12 Mn.", "The relaxed crystal is itself among the listed phases, one built by analogy with a form of CaMn₆SiO₁₂.", "The gap depends on the magnetic order: on the k-points of the final runs in r²SCAN+U, an order with opposed spins at +18.6 meV per Mn has a gap about 0.4 eV wider than the given order's.", "Occupations of the d shells' natural orbitals, out of 1 for each spin, with U = 1.7 eV on Mn: Mn1, majority 1.00, 0.99 × 2, 0.98, 0.48 and minority 0.24, 0.14, 0.09, 0.07, 0.04; Mn2, majority 0.99 × 3, 0.98, 0.51 and minority 0.23, 0.12, 0.08, 0.05 × 2; Mn3, majority 0.99 × 3, 0.98, 0.50 and minority 0.24, 0.13, 0.08, 0.05 × 2.", "The electrons with a U may settle in several states, and this is the lowest that a search found in this cell.", "The band gap is indirect, from Γ to a point near k = (0.45, 0.45, 0). Both edges of the gap belong to the majority spin. The least direct gap within one spin lies at the zone-boundary point k = (0, 0, 1). Here k is in the reciprocal axes of the conventional cell."]}, "run_times": {"relaxation_and_ground_state": ["The learned potential PET-OMat, first guess at the structure, which DFT may not use (80 atoms): 12 s on 4 vCPUs (AMD EPYC).", "r²SCAN+U single point, 21 runs (spin-polarised): from 13 s (80 atoms, 16 k-points) to 6.2 min (160 atoms, 32 k-points) on 16 vCPUs, summing to 20 min.", "r²SCAN+U search for the lowest filling of the orbitals, 2 runs (80 atoms, 9 k-points, spin-polarised, light settings): 48 to 73 s each on 16 vCPUs (Intel Xeon).", "r²SCAN+U relaxation, 4 runs (spin-polarised): from 86 s (80 atoms, 3×3×3 k-mesh, 6 steps) to 5.2 min (160 atoms, 8 k-points, 7 steps) on 16 vCPUs, summing to 12 min.", "r²SCAN+U single point with band energies, 3 runs (80 atoms, 64 k-points, spin-polarised): from 94 s (bands at 17 k-points) to 2.1 min (bands at 45 k-points) on 16 vCPUs, summing to 5.5 min.", "Together these used 10 vCPU-hours."]}}